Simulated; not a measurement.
{"formula": "Ir5Sn7", "space_group": "I4mm", "property": "surface energy and work function", "of": {"face": "(1 0 1)", "terminations": ["2 Sn, with Ir at 0.12 Å beneath it as cut", "2 Sn, with Ir at 1.15 Å beneath it as cut"]}, "method": {"name": "r²SCAN on a slab", "program": "dft", "known_error": "In our r²SCAN tests, work functions were 0.2 eV too low on average and up to 0.7 (37 faces of 16 crystals), and five elements' mean surface energies within 21% of measurement; compounds' are untested."}, "notes": ["The surface stress is rough: in our test on one face of a metal, it went from 0.8 to 1.9 N/m with the mesh and the thickness.", "The cut breaks 15.2 Ir–Sn (2.60 to 2.77 Å) and 10.8 Sn–Sn (3.12 to 3.36 Å) bonds per nm², for the two new faces together.", "The slab's two sides differ, so its energy and stress are their means, and any pair of numbers is in the order of the terminations.", "The slab is bare and stoichiometric. A learned potential (PET-OMat) chose its cut and starting positions, from which r²SCAN relaxed it, with its middle held. A reconstruction may have been missed, and no other thickness was tried.", "The values leave out spin–orbit coupling."], "structure": {"cell": {"a": 8.577, "c": 6.503}, "sites": [["Ir", "2a", 0, 0, 0], ["Ir", "8d", 0.2448, 0, 0.3243], ["Sn", "2a", 0, 0, 0.5998], ["Sn", "4b", 0, 0.5, 0.085], ["Sn", "8c", 0.2149, 0.2149, 0.9937]], "relaxed_in": "r²SCAN", "starting_structure": "a calculated one from the Materials Project", "slab": {"atoms": 24, "thickness_A": 10.4, "surface_cell": {"a": 6.88, "b": 6.88, "gamma": 77.1}}}, "values": {"mean_surface_energy_J_per_m2": 1.27, "work_function_eV": [4.49, 4.61], "mean_tensile_surface_stress_averaged_over_directions_N_per_m": 0.1, "outer_atoms_move_out_from_slab_middle_A": [{"Sn": {"least": -0.07, "greatest": 0.07}}, {"Sn": 0.06}]}, "ground_state": {"method": "r²SCAN", "program": "dft", "energy_above_hull_meV_per_atom": 3, "magnetic_order": "none"}, "notes_on_the_results": {"notes": ["Another cut of this face gives 1.25 J/m², as the mean of its two sides."]}, "run_times": {"this_property": ["The learned potential PET-OMat, first guess at the structure, which DFT may not use (12 atoms): 7 s on 4 vCPUs (Intel Xeon).", "The learned potential PET-OMat, screening and relaxations of candidate slabs, 3 runs (at most 112 atoms): from 40 s (1 face) to 2.8 min (12 faces) on 16 vCPUs, summing to 4.4 min.", "r²SCAN relaxation in a fixed cell, 6 runs (cell with vacuum): from 3.7 min (24 atoms, 36 k-points, 5 steps) to 78 min (96 atoms, 12 k-points, 9 steps) on 16 vCPUs (AMD EPYC), summing to 3.0 h.", "r²SCAN single point, 11 runs: from 26 s (12 atoms, 891 k-points) to 12 min (24 atoms, 480 k-points) on 16 vCPUs, summing to 36 min.", "r²SCAN single point (96 atoms, 24 k-points, cell with vacuum): 13 min on 32 vCPUs (AMD EPYC).", "Together these used 65 vCPU-hours.", "These runs were for 6 cuts of its faces together."]}}